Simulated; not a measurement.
{"title": "Electromigration barriers: the Al vacancy on RuAl(100)", "crystal": {"formula": "RuAl", "structure": "CsCl type", "space group": "Pm-3m (221)", "r²SCAN conventional cell's edges in Å, and its angles": [2.983, 2.983, 2.983, 90.0, 90.0, 90.0]}, "face": "An ideal cut, bare and relaxed, with no search for a reconstruction or segregation. It has Al outermost. Of this plane's 2 ideal cuts it's the lowest in r²SCAN, at the exact composition. Those cuts are all between whole layers. A face with only part of its top layer wasn't among them, and can be lower.", "method": "Plane-wave PAW DFT, in a periodic slab of 112 atoms, 8.7 Å thick, with its lowest layers held, about 15 Å of vacuum and a dipole correction, at the perfect crystal's lattice at 0 K, with no spin–orbit coupling or zero-point energy. The learned potential PET-MAD proposed the starting structures, and gives none of the values. Structures and vibrations are r²SCAN's, without spin, with 0.25 eV of Gaussian smearing and k-points about 0.19 Å⁻¹ apart. Energies are single points on an interpolated mesh that is twice as fine, extrapolated from 0.15 eV of smearing to none, each with a search for lower electronic and magnetic states at 0.26 Å⁻¹. PBEsol and RPBE take those structures, scaled to their own volumes of the crystal. The smooth cutoff's middle is 450 eV in r²SCAN and 360 eV in the others.", "lab_check": "This method missed its lab check. The main method differed from 11 measured barriers of a metal's own adatom, on faces of Al, Cu, Ir, Rh and W, by 22% on average (9 too high), and gave no value for 1 more. Our limit for passing is 20%. Vacancies, formation energies and compounds' faces are unchecked.", "our_tests": "In r²SCAN, on pure metals, larger slabs moved 47 defects' easiest barriers on average by 5% of their mean size (0.29 eV at most, and 8 by over 10%), their formation energies by 10% (0.22 eV, and 22), and 39 activation energies by 4% (0.28 eV, and 7). Denser k-points moved barriers and activation energies by under 1% on average, and δD's prefactor by up to twofold. Compounds' faces weren't tested so. A search can miss a lower form or route. ", "about": "As this defect travels it carries 1 Al atom the other way. A migration barrier is the highest saddle of the lowest route found on which the defect advances without end, over the lowest form that has the same atoms, which needn't lie on that route. How much it carries depends on its number too, so the activation energy adds its formation energy, with atoms taken from or given to the bulk. That is an effective energy at 300 °C, with the chemical potentials that the bulk's single defects set at the exact composition. δD is its number per area in equilibrium, with its vibrations' entropy, times its diffusion coefficient and an atom's volume, on a terrace with no steps or thermal expansion. Neither δD nor the activation energy is given where it forms for under 0.15 eV in this slab, since a face with so cheap a defect wouldn't stay as it was cut. Rates are from classical harmonic transition-state theory, with the forms in equilibrium with each other, and are poor for barriers under about 0.15 eV. All methods use r²SCAN's vibrations of all the free atoms, in which any mode under 0.9 THz counts as that, but for a saddle's unstable one. Diffusion is that of a walk on the listed hops. A hop with no prefactor of its own takes that of r²SCAN's limiting one, and a form with no vibrations of its own takes the entropy of r²SCAN's lowest. The walk's count of parallel paths can be threefold off. The temperatures stand for a working chip, an accelerated test and the hottest step in making its wiring, at zero pressure. The current's force isn't calculated here. Lengths are in Å, volumes in Å³, charges in e and moments in μB. Bader charges are rough, and are left out where the program found their basins unstable.", "search": {"about": "The potential tried hops of near atoms of either element into an empty site, and of two in a chain where one alone fell back. The defect had to stay within about 5 Å across, with at most three further misplaced atoms or empty sites, and no deeper than 1.6 Å. It sought no saddle over 7 eV. r²SCAN screened the likely hops by single points, and refined the lowest routes by climbing-image elastic bands.", "on the potential": {"forms": 3, "elastic bands": 9}, "in r²SCAN": {"single points": 3, "relaxations": 1, "elastic bands": 1}}, "supercell": [[11.9321, 0.0, 0.0], [0.0, 11.9321, 0.0], [0.0, 0.0, 24.0]], "top layers of the clean face, in r²SCAN": {"Al": {"mean Bader charge": 1.74}, "Ru": {"mean Bader charge": -2.74}}, "forms, with energies over each method's lowest": [{"form": 1, "energy, eV": {"r²SCAN": 0.0, "PBEsol": 0.0, "RPBE": 0.0}, "in r²SCAN": {"parts": [{"part": "Al vacancy", "site's depth under the top": 0.0, "neighbours": {"Ru": "4 at 2.40", "Al": "1 at 2.83, 4 at 2.95"}, "neighbours in the perfect cell": {"Ru": "4 at 2.44", "Al": "1 at 2.80, 4 at 2.98"}, "neighbours' mean Bader charges": {"Ru": -2.28, "Al": 1.74}}], "structure": {"elements, in order": "Al32Ru16Al31Ru32", "positions": [[1.4915, 1.4915, 6.5], [1.4915, 1.4915, 9.483], [1.4915, 4.4745, 6.5], [1.4915, 4.4745, 9.483], [1.4915, 7.4576, 6.5], [1.4915, 7.4576, 9.483], [1.4915, 10.4406, 6.5], [1.4915, 10.4406, 9.483], [4.4745, 1.4915, 6.5], [4.4745, 1.4915, 9.483], [4.4745, 4.4745, 6.5], [4.4745, 4.4745, 9.483], [4.4745, 7.4576, 6.5], [4.4745, 7.4576, 9.483], [4.4745, 10.4406, 6.5], [4.4745, 10.4406, 9.483], [7.4576, 1.4915, 6.5], [7.4576, 1.4915, 9.483], [7.4576, 4.4745, 6.5], [7.4576, 4.4745, 9.483], [7.4576, 7.4576, 6.5], [7.4576, 7.4576, 9.483], [7.4576, 10.4406, 6.5], [7.4576, 10.4406, 9.483], [10.4406, 1.4915, 6.5], [10.4406, 1.4915, 9.483], [10.4406, 4.4745, 6.5], [10.4406, 4.4745, 9.483], [10.4406, 7.4576, 6.5], [10.4406, 7.4576, 9.483], [10.4406, 10.4406, 6.5], [10.4406, 10.4406, 9.483], [0.0, 0.0, 7.9915], [0.0, 2.983, 7.9915], [0.0, 5.9661, 7.9915], [0.0, 8.9491, 7.9915], [2.983, 0.0, 7.9915], [2.983, 2.983, 7.9915], [2.983, 5.9661, 7.9915], [2.983, 8.9491, 7.9915], [5.9661, 0.0, 7.9915], [5.9661, 2.983, 7.9915], [5.9661, 5.9661, 7.9915], [5.9661, 8.9491, 7.9915], [8.9491, 0.0, 7.9915], [8.9491, 2.983, 7.9915], [8.9491, 5.9661, 7.9915], [8.9491, 8.9491, 7.9915], [1.4916, 1.4914, 12.4034], [1.4915, 4.4923, 12.4201], [1.4915, 4.4399, 15.2318], [1.4916, 7.4575, 12.4319], [1.4915, 7.4575, 15.2353], [1.4915, 10.4227, 12.4202], [1.4915, 10.4749, 15.2318], [4.4921, 1.4914, 12.4203], [4.4399, 1.4915, 15.2314], [4.4617, 4.4617, 12.4505], [4.4192, 4.419, 15.2137], [4.48, 7.4575, 12.4461], [4.466, 7.4575, 15.2434], [4.4616, 10.4535, 12.4505], [4.4191, 10.496, 15.2137], [7.4576, 1.4914, 12.4319], [7.4576, 1.4914, 15.2353], [7.4576, 4.4798, 12.446], [7.4576, 4.4658, 15.2434], [7.4576, 7.4576, 12.4575], [7.4576, 7.4574, 15.2387], [7.4576, 10.4352, 12.446], [7.4576, 10.4492, 15.2434], [10.423, 1.4915, 12.4202], [10.4752, 1.4913, 15.2315], [10.4536, 4.4615, 12.4505], [10.4962, 4.4189, 15.2136], [10.4353, 7.4575, 12.4461], [10.4493, 7.4574, 15.2434], [10.4535, 10.4534, 12.4505], [10.496, 10.4959, 15.2137], [-0.006, -0.0061, 10.9638], [0.0522, 0.0519, 13.9556], [-0.006, 2.989, 10.9638], [0.0524, 2.9307, 13.9558], [-0.0051, 5.9683, 10.968], [0.0052, 5.9653, 13.998], [-0.0051, 8.9467, 10.968], [0.0052, 8.9496, 13.9981], [2.989, -0.0061, 10.9637], [2.9307, 0.052, 13.9558], [2.9891, 2.989, 10.9638], [2.9309, 2.9311, 13.9557], [2.9882, 5.9684, 10.9681], [2.9779, 5.9654, 13.9982], [2.9882, 8.9468, 10.968], [2.9779, 8.9496, 13.998], [5.9683, -0.0051, 10.9681], [5.9655, 0.0051, 13.998], [5.9683, 2.9881, 10.9681], [5.9655, 2.9778, 13.9981], [5.9656, 5.9656, 10.9777], [5.955, 5.9549, 14.0233], [5.9656, 8.9496, 10.9778], [5.955, 8.9602, 14.0234], [8.9468, -0.0051, 10.9681], [8.9497, 0.0051, 13.9981], [8.9468, 2.9881, 10.9681], [8.9497, 2.9777, 13.998], [8.9496, 5.9656, 10.9778], [8.9603, 5.9548, 14.0234], [8.9496, 8.9495, 10.9777], [8.9602, 8.9601, 14.0234]]}}}], "hops, with energies likewise": [{"hop": 1, "from form": 1, "to form": 1, "moves": ["Al goes 2.91 Å, from Al's site to Al's site"], "saddle, eV": {"r²SCAN": 1.57, "PBEsol": 1.42, "RPBE": 1.35}, "r²SCAN Vineyard prefactor from form 1, THz": 22.0}], "directions": {"in any direction": {"the hops in one period of r²SCAN's route, each in some orientation and sense": [1], "limiting hop": {"r²SCAN": 1, "PBEsol": 1, "RPBE": 1}, "migration barrier, eV": {"r²SCAN": 1.57, "PBEsol": 1.42, "RPBE": 1.35, "spread": "0.22 eV, or 15% of their mean size"}, "activation energy, with its formation, eV": {"r²SCAN": 3.0, "PBEsol": 2.75, "RPBE": 2.5, "spread": "0.50 eV, or 18% of their mean size"}, "rates": {"r²SCAN unstable mode, i THz": 3.9, "r²SCAN Vineyard prefactor from form 1, in the fixed cell, THz": 22.0, "log10 of the passages over one such saddle each way, per second, over the number of defects in the lowest form": {"100 °C": {"r²SCAN": -7.8, "PBEsol": -5.9, "RPBE": -4.9, "spread": 2.9}, "300 °C": {"r²SCAN": -0.4, "PBEsol": 0.8, "RPBE": 1.4, "spread": 1.8}, "400 °C": {"r²SCAN": 1.6, "PBEsol": 2.7, "RPBE": 3.2, "spread": 1.6}}}, "log10 of the defect's own diffusion coefficient at 300 °C, in cm²/s": {"r²SCAN": -15.5, "PBEsol": -14.2, "RPBE": -13.6}, "log10 of δD, in cm³/s": {"100 °C": {"r²SCAN": -48.8, "PBEsol": -45.5, "RPBE": -42.1, "spread": 6.7}, "300 °C": {"r²SCAN": -34.7, "PBEsol": -32.5, "RPBE": -30.3, "spread": 4.4}, "400 °C": {"r²SCAN": -30.8, "PBEsol": -28.9, "RPBE": -27.0, "spread": 3.8}}, "limiting saddle, in r²SCAN": {"moving atoms": [{"element": "Al", "off the straight line": 0.47, "neighbours": {"Ru": "2 at 2.34", "Al": "4 at 3.33"}, "Bader charge": 1.17}], "structure": {"elements, in order": "Al32Ru16Al31Ru32", "positions": [[1.4915, 1.4915, 6.5], [1.4915, 1.4915, 9.483], [1.4915, 4.4745, 6.5], [1.4915, 4.4745, 9.483], [1.4915, 7.4576, 6.5], [1.4915, 7.4576, 9.483], [1.4915, 10.4406, 6.5], [1.4915, 10.4406, 9.483], [4.4745, 1.4915, 6.5], [4.4745, 1.4915, 9.483], [4.4745, 4.4745, 6.5], [4.4745, 4.4745, 9.483], [4.4745, 7.4576, 6.5], [4.4745, 7.4576, 9.483], [4.4745, 10.4406, 6.5], [4.4745, 10.4406, 9.483], [7.4576, 1.4915, 6.5], [7.4576, 1.4915, 9.483], [7.4576, 4.4745, 6.5], [7.4576, 4.4745, 9.483], [7.4576, 7.4576, 6.5], [7.4576, 7.4576, 9.483], [7.4576, 10.4406, 6.5], [7.4576, 10.4406, 9.483], [10.4406, 1.4915, 6.5], [10.4406, 1.4915, 9.483], [10.4406, 4.4745, 6.5], [10.4406, 4.4745, 9.483], [10.4406, 7.4576, 6.5], [10.4406, 7.4576, 9.483], [10.4406, 10.4406, 6.5], [10.4406, 10.4406, 9.483], [0.0, 0.0, 7.9915], [0.0, 2.983, 7.9915], [0.0, 5.9661, 7.9915], [0.0, 8.9491, 7.9915], [2.983, 0.0, 7.9915], [2.983, 2.983, 7.9915], [2.983, 5.9661, 7.9915], [2.983, 8.9491, 7.9915], [5.9661, 0.0, 7.9915], [5.9661, 2.983, 7.9915], [5.9661, 5.9661, 7.9915], [5.9661, 8.9491, 7.9915], [8.9491, 0.0, 7.9915], [8.9491, 2.983, 7.9915], [8.9491, 5.9661, 7.9915], [8.9491, 8.9491, 7.9915], [1.4707, 1.4915, 12.429], [1.5018, 4.4926, 12.4262], [1.493, 4.4309, 15.2119], [1.4895, 7.4576, 12.4425], [1.4841, 7.4576, 15.2458], [1.5018, 10.4226, 12.4262], [1.4931, 10.4844, 15.2119], [4.4937, 1.4915, 12.417], [4.4609, 1.4915, 15.2489], [4.4608, 4.4629, 12.4538], [4.4303, 4.4162, 15.2216], [4.4884, 7.4576, 12.4554], [4.4851, 7.4576, 15.248], [4.4608, 10.4522, 12.4538], [4.4303, 10.4989, 15.2216], [7.4384, 1.4915, 12.417], [7.4713, 1.4915, 15.2489], [7.4714, 4.4629, 12.4537], [7.5019, 4.4162, 15.2216], [7.4438, 7.4576, 12.4554], [7.4471, 7.4576, 15.248], [7.4714, 10.4522, 12.4538], [7.5019, 10.4989, 15.2216], [10.4614, 1.4915, 12.429], [11.9321, 1.4915, 15.7028], [10.4304, 4.4926, 12.4262], [10.4391, 4.4308, 15.2119], [10.4426, 7.4576, 12.4425], [10.4481, 7.4576, 15.2458], [10.4304, 10.4226, 12.4262], [10.4391, 10.4843, 15.2119], [0.0, -0.004, 10.9614], [0.0, -0.0221, 13.9171], [0.0, 2.987, 10.9614], [0.0, 3.0051, 13.9171], [0.0, 5.9698, 10.9673], [0.0, 5.9648, 14.0114], [0.0, 8.9454, 10.9673], [0.0, 8.9503, 14.0114], [2.9841, -0.0028, 10.967], [2.9519, 0.0615, 13.9622], [2.9841, 2.9858, 10.967], [2.9519, 2.9215, 13.9622], [2.9892, 5.97, 10.9736], [2.9817, 5.9675, 14.0121], [2.9892, 8.9451, 10.9736], [2.9817, 8.9476, 14.012], [5.9661, -0.0082, 10.9633], [5.9661, 0.0088, 13.9879], [5.9661, 2.9912, 10.9633], [5.9661, 2.9742, 13.9878], [5.9661, 5.9616, 10.9799], [5.9661, 5.9414, 14.0312], [5.9661, 8.9536, 10.9799], [5.9661, 8.9737, 14.0312], [8.9481, -0.0028, 10.967], [8.9803, 0.0615, 13.9622], [8.9481, 2.9858, 10.967], [8.9803, 2.9215, 13.9622], [8.943, 5.97, 10.9736], [8.9504, 5.9675, 14.012], [8.943, 8.9451, 10.9736], [8.9504, 8.9476, 14.012]]}}}}, "for reference, copper's vacancy on (111), calculated alike": {"migration barrier, eV": {"r²SCAN": 0.74, "PBEsol": 0.75, "RPBE": 0.63}, "activation energy, with its formation, eV": {"r²SCAN": 1.61, "PBEsol": 1.68, "RPBE": 1.35}}, "doubts": ["Some of these results are doubtful; see the notes after them."], "notes_on_the_results": {"doubts": ["Among the single defects, which set the chemical potentials: The search found other magnetic states, lower by up to 0.48 eV in r²SCAN, 0.15 eV in PBEsol and 0.24 eV in RPBE. Their energies are used, but their structures weren't relaxed again. r²SCAN tends to overstate metals' magnetism."]}, "run_times": ["r²SCAN relaxation of the crystal, and its stresses in each functional, in the DFT code (2 atoms): 25 s on 16 vCPUs (AMD EPYC).", "r²SCAN relaxation of the clean face in the DFT code (7 atoms): 7 s on 16 vCPUs (AMD EPYC).", "r²SCAN relaxation (112 atoms): 20 s on 16 vCPUs (AMD EPYC).", "r²SCAN single point, with a search for lower electronic states, in the DFT code (112 atoms): 374 s on 16 vCPUs (AMD EPYC).", "PBEsol single point, with a search for lower electronic states, in the DFT code (112 atoms): 215 s on 16 vCPUs (AMD EPYC).", "RPBE single point, with a search for lower electronic states, in the DFT code (112 atoms): 230 s on 16 vCPUs (AMD EPYC).", "r²SCAN vibrations in the DFT code, 2 runs (111 to 112 atoms): 18 to 196 s each on one H200.", "search for forms and paths on a learned potential (111 atoms): 170 s on 16 vCPUs (Intel Xeon).", "r²SCAN single points on proposed structures in the DFT code (111 atoms): 233 s on 16 vCPUs (AMD EPYC).", "r²SCAN relaxation (111 atoms): 11 s on one H200.", "r²SCAN climbing-image elastic band in the DFT code (111 atoms): 30 s on one H200.", "r²SCAN single point, with a search for lower electronic states, in the DFT code, 2 runs (111 atoms): 23 to 25 s each on one H200.", "PBEsol single point, with a search for lower electronic states, in the DFT code, 2 runs (111 atoms): 17 to 21 s each on one H200.", "RPBE single point, with a search for lower electronic states, in the DFT code, 2 runs (111 atoms): 15 to 16 s each on one H200.", "r²SCAN vibrations in the DFT code (111 atoms): 113 s on one H100."]}